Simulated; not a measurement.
{"material": "amorphous Hf₅₀Si₃₀Zr₁₃La₇ oxide", "family": "amorphous high-κ oxides", "design": {"base": "Hf", "second": "La", "second_percent": 7, "third": "Zr", "third_percent": 13, "fourth": "Si", "fourth_percent": 30, "nitrogen": 0}, "nominal_atomic_percent": {"Hf": 16.86, "La": 2.36, "O": 66.27, "Si": 10.12, "Zr": 4.38}, "method": "One cell of this glass, which learned potentials quenched from the melt and DFT then relaxed. One cell's values scatter about the glass's. Springs kept the hot anions from pairing. So fast a quench leaves more disorder than a real glass has, and the composition may really crystallise or unmix. VASP then calculated the cells in r²SCAN+rVV10 at one k-point, without spin. A cell counts as relaxed if no force is over 0.15 eV/Å. A learned potential proposes how the ions follow a strain or a field, and directions in which it slides are pinned. That can leave one cell's modulus a fifth too high. The moduli are Voigt's averages, an upper bound. Neighbours are counted within 1.32 times the cation's usual distance to its three nearest anions, and their means are over the cations. The mean bond length averages each kind of bond's median. The formation energy is from the elements' crystals and molecules, whose runs had their own cutoff and k-meshes, with no correction. The electrons' responses are plain r²SCAN's. The spectrum is of independent electrons on a finer mesh, with the empty bands raised by HSE06's shift. Tauc's line is fitted where α is 30,000 to 200,000 per cm, and no gap is given where it ends well below the cells' lowest transitions. The index is at 633 nm, from ε∞ in a finite field, with that spectrum's dispersion.", "check_against_measurements": {"summary": "Against measurements on dense films and bulk glasses of oxides and oxynitrides, this method's mean error, and its root-mean-square error in a change, were: density 1% low and 5% (45 cases); Young's modulus 18% low and 21% (29 cases); index 1% high and 3% (34 cases); dielectric constant κ 3% low and 37% (76 cases); Tauc gap 13% low and 23% (31 cases, and 1 with no value). Over amorphous materials of all sorts, they were 1% high and 2% for 50 bond lengths, and 1% high and 13% for 53 coordination numbers. No formation energy or thermal conductivity was compared.", "properties": {"density": {"bar": "met", "least_change_taken_as_resolved": "12%"}, "Young's modulus": {"bar": "missed, with an error in a change of 21% (23% among films), against a bar of 11% and 64% for predicting no change", "least_change_taken_as_resolved": "26%"}, "refractive index": {"bar": "missed, with an error in a change of 4.1% among films, against a bar of 3.5% and 19% for predicting no change", "least_change_taken_as_resolved": "7%"}, "dielectric constant κ": {"bar": "missed, with an error in a change of 37% (45% among films), against a bar of 15% and 90% for predicting no change", "least_change_taken_as_resolved": "57%"}, "Tauc gap": {"bar": "missed, with an error in a change of 23%, against a bar of 9% and 39% for predicting no change", "least_change_taken_as_resolved": "26%"}, "mean bond length": {"bar": "missed, with an error in a change of 2.7% among films, against a bar of 2% and 22% for predicting no change", "least_change_taken_as_resolved": "4%"}, "mean coordination number": {"bar": "missed, with an error in a change of 13% (15% among films), against a bar of 10% and 69% for predicting no change", "least_change_taken_as_resolved": "17%"}}}, "atoms_in_the_cell": {"Hf": 17, "La": 2, "O": 67, "Si": 11, "Zr": 4}, "density_g_per_cm3": 7.049, "youngs_modulus_gpa": 156.307, "mean_coordination": 6.059, "mean_bond_length_angstrom": 2.062, "formation_energy_ev_per_atom": -3.49, "bulk_modulus_gpa": 135.941, "shear_modulus_gpa": 59.734, "failures": [], "structure_from_the_learned_potential": {"cubic_cell_side_angstrom": 10.711, "positions_angstrom": {"Hf": [[7.307, 1.638, 2.804], [6.624, 10.143, 4.919], [2.029, 2.961, 0.25], [6.268, 7.226, 0.988], [8.428, 3.224, 8.552], [5.796, 5.846, 9.058], [1.272, 5.986, 10.319], [1.03, 0.942, 7.459], [4.222, 7.234, 6.515], [5.972, 3.152, 0.033], [4.286, 2.01, 2.662], [10.027, 8.185, 1.057], [2.298, 9.294, 1.809], [7.66, 0.266, 10.39], [4.798, 0.036, 7.648], [3.612, 4.0, 7.657], [9.37, 2.938, 5.22]], "La": [[9.07, 4.736, 1.56], [0.471, 7.89, 7.27]], "O": [[8.386, 9.095, 5.175], [7.143, 7.294, 9.764], [2.953, 1.164, 4.233], [7.102, 9.776, 8.608], [5.758, 2.497, 4.559], [6.025, 3.218, 2.21], [8.667, 7.619, 7.707], [10.105, 6.572, 2.7], [6.355, 8.443, 3.623], [1.304, 9.922, 3.453], [1.373, 1.358, 9.82], [2.542, 4.328, 9.602], [3.059, 5.207, 6.006], [2.889, 0.261, 6.923], [10.108, 1.57, 6.627], [8.98, 9.065, 10.127], [1.804, 5.852, 3.814], [3.729, 0.256, 1.611], [4.034, 5.969, 8.048], [9.592, 9.077, 2.919], [8.016, 3.686, 10.517], [5.799, 0.396, 3.352], [3.596, 8.844, 3.489], [8.146, 7.603, 1.578], [1.656, 3.094, 7.464], [10.411, 7.061, 5.115], [8.058, 3.374, 3.662], [7.678, 5.163, 8.082], [2.094, 7.603, 9.288], [4.614, 7.119, 10.201], [6.207, 7.047, 7.256], [0.792, 5.666, 8.217], [5.955, 1.158, 0.815], [4.6, 2.222, 7.177], [4.175, 8.756, 8.178], [0.507, 10.065, 8.628], [7.63, 2.846, 6.552], [4.846, 9.371, 5.81], [5.204, 3.908, 9.04], [3.972, 2.881, 0.759], [4.614, 0.447, 9.567], [3.467, 9.303, 0.039], [6.035, 9.433, 0.526], [0.525, 10.017, 0.669], [10.106, 6.5, 10.599], [5.55, 4.245, 6.188], [7.106, 5.888, 2.928], [10.231, 4.495, 4.087], [2.462, 8.055, 6.037], [1.423, 7.607, 1.193], [0.693, 10.086, 5.945], [9.509, 0.925, 9.786], [7.053, 1.852, 9.251], [8.446, 0.804, 1.478], [4.621, 7.109, 2.08], [0.849, 4.435, 0.909], [10.347, 3.485, 9.129], [3.993, 4.182, 3.591], [6.151, 5.292, 0.323], [0.084, 1.63, 4.036], [9.917, 4.182, 6.75], [8.308, 0.84, 4.43], [1.806, 3.386, 4.722], [4.845, 6.633, 4.659], [7.834, 6.118, 5.425], [6.265, 0.765, 6.399], [2.064, 2.321, 2.27]], "Si": [[0.209, 0.18, 10.031], [7.941, 8.454, 8.989], [0.19, 5.962, 4.023], [4.799, 10.538, 0.374], [0.394, 4.133, 7.853], [2.733, 4.704, 4.499], [4.849, 7.778, 3.498], [5.979, 2.542, 6.214], [1.631, 2.075, 3.804], [3.575, 8.176, 9.572], [7.692, 6.413, 6.992]], "Zr": [[2.667, 9.874, 5.104], [8.362, 7.464, 3.784], [10.029, 10.33, 4.377], [6.059, 4.576, 4.12]]}}, "structure_relaxed_by_dft": {"cubic_cell_side_angstrom": 10.602, "positions_angstrom": {"Hf": [[7.256, 1.624, 2.742], [6.564, 10.045, 4.872], [1.997, 2.947, 0.286], [6.198, 7.089, 0.981], [8.476, 2.77, 8.413], [5.804, 5.717, 8.909], [1.289, 5.933, 10.203], [1.028, 0.972, 7.443], [4.192, 7.162, 6.461], [5.896, 3.06, 0.001], [4.256, 2.029, 2.712], [9.921, 8.12, 0.997], [2.27, 9.21, 1.844], [7.519, 0.19, 10.319], [4.852, 0.043, 7.656], [3.566, 3.972, 7.553], [9.262, 2.976, 5.159]], "La": [[8.925, 4.71, 1.311], [0.454, 7.831, 7.211]], "O": [[8.311, 8.987, 5.122], [7.078, 7.201, 9.65], [2.944, 1.214, 4.278], [6.94, 9.635, 8.431], [5.669, 2.492, 4.507], [5.981, 3.191, 2.183], [8.595, 7.487, 7.571], [9.983, 6.502, 2.568], [6.286, 8.373, 3.552], [1.289, 9.878, 3.474], [1.31, 1.378, 9.706], [2.528, 4.296, 9.526], [3.02, 5.252, 5.939], [2.877, 0.243, 6.957], [9.839, 1.724, 6.92], [8.863, 9.008, 9.938], [1.808, 5.867, 3.699], [3.662, 0.26, 1.657], [4.003, 5.918, 7.99], [9.53, 8.964, 2.866], [7.969, 3.276, 10.455], [5.74, 0.407, 3.317], [3.55, 8.774, 3.496], [8.052, 7.596, 1.514], [1.63, 3.074, 7.387], [10.271, 7.001, 4.983], [7.947, 3.384, 3.641], [7.647, 5.009, 8.002], [2.088, 7.558, 9.183], [4.589, 6.953, 10.124], [6.187, 6.914, 7.134], [0.864, 5.656, 8.1], [5.915, 1.112, 0.854], [4.531, 2.174, 7.111], [4.216, 8.658, 8.139], [0.473, 9.958, 8.568], [7.543, 2.847, 6.468], [4.814, 9.295, 5.779], [5.107, 3.827, 8.949], [3.922, 2.856, 0.804], [4.477, 0.499, 9.544], [3.457, 9.166, 0.099], [5.977, 9.323, 0.506], [0.475, 9.965, 0.692], [9.996, 6.465, 10.385], [5.444, 4.223, 6.163], [6.988, 5.871, 2.793], [10.155, 4.428, 3.944], [2.424, 8.011, 6.011], [1.403, 7.544, 1.167], [0.646, 10.101, 5.945], [9.345, 0.981, 9.624], [6.849, 1.664, 9.048], [8.405, 0.672, 1.474], [4.511, 7.036, 2.036], [0.835, 4.426, 0.935], [10.24, 3.579, 9.07], [3.97, 4.176, 3.53], [6.279, 5.151, 0.271], [0.093, 1.638, 4.203], [9.891, 4.273, 6.572], [8.235, 0.85, 4.389], [1.806, 3.434, 4.71], [4.82, 6.56, 4.605], [7.739, 5.935, 5.291], [6.242, 0.78, 6.328], [1.961, 2.278, 2.282]], "Si": [[0.15, 0.203, 9.937], [7.83, 8.339, 8.815], [0.186, 5.908, 3.884], [4.709, 10.417, 0.42], [0.382, 4.152, 7.75], [2.727, 4.74, 4.428], [4.786, 7.701, 3.449], [5.896, 2.526, 6.161], [1.61, 2.099, 3.84], [3.584, 8.054, 9.503], [7.658, 6.214, 6.882]], "Zr": [[2.661, 9.821, 5.13], [8.284, 7.387, 3.693], [9.918, 10.198, 4.331], [6.052, 4.563, 4.076]]}}, "run_times": ["melt and quench on the learned potential PET-MAD-S 1.6 (with VASP's single points, to correct its pressure), 6 runs (98 to 101 atoms): 8,227 to 9,980 s each on 4 vCPUs (AMD EPYC).", "r²SCAN+rVV10 relaxation in VASP, 6 runs (98 to 101 atoms): 385 to 4,914 s each on 16 vCPUs (AMD EPYC, Intel Xeon).", "r²SCAN response to a field in VASP, 4 runs (98 to 101 atoms): 2,502 to 3,749 s each on 16 vCPUs (AMD EPYC).", "r²SCAN+rVV10 force constants in VASP, 4 runs (98 to 101 atoms): 456 to 1,008 s each on 16 vCPUs (AMD EPYC, Intel Xeon).", "r²SCAN+rVV10 elastic constants in VASP, 6 runs (98 to 101 atoms): 918 to 4,408 s each on 16 vCPUs (AMD EPYC).", "HSE06 levels in VASP, 4 runs (98 to 101 atoms): 261 to 571 s each on 16 vCPUs (AMD EPYC).", "r²SCAN optical spectrum in VASP, 4 runs (98 to 101 atoms): 551 to 1,232 s each on 16 vCPUs (AMD EPYC, Intel Xeon)."]}